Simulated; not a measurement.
{"formula": "GaAs", "space_group": "F-43m", "property": "Seebeck coefficient against doping and temperature", "of": {"carriers": "holes"}, "method": {"name": "Boltzmann equation at a constant relaxation time, on HSE06's bands with spin–orbit coupling, as our own script fitted them to its levels and r²SCAN's", "program": "The DFT code and BoltzTraP2 26.3.1", "known_error": "In our tests on 16 doped crystals with gaps under 1 eV in r²SCAN, it missed 66 measured coefficients by 20 μV/K in the median, and nine in ten by under 70."}, "notes": ["BoltzTraP2 interpolated the bands from 133 k-points that symmetry leaves distinct, and misses further points near the edges by about 1 meV.", "Each mass is that of one parabolic band with as many holes and the same conductivity or Seebeck coefficient.", "While one sign of carrier conducts, the coefficient depends on how the relaxation time changes with energy, and not on its length. The second set of values has scattering in proportion to the density of states, which in doped crystals missed measurements by more, nearly always falling short, and sometimes had the wrong sign.", "Doping only moves the Fermi level in the static crystal's bands, which is crude at 10²¹ per cm³. Phonon drag and polarons are left out, and whether the crystal can be so doped or so heated isn't calculated."], "structure": {"cell": {"a": 5.666}, "sites": [["Ga", "4a", 0, 0, 0], ["As", "4c", 0.25, 0.25, 0.25]], "relaxed_in": "r²SCAN", "starting_structure": "a measured one from the Crystallography Open Database"}, "values": {"net_doping_per_cm3": [1e+18, 1e+19, 1e+20, 1e+21], "seebeck_coefficient_microvolt_per_K": {"300 K": [431, 240, 95, 37], "600 K": [542, 347, 174, 71], "900 K": [614, 418, 234, 102]}, "seebeck_coefficient_with_scattering_by_density_of_states_microvolt_per_K": {"300 K": [367, 180, 49, 18], "600 K": [466, 272, 105, 36], "900 K": [524, 333, 154, 54]}, "conductivity_over_relaxation_time_1e18_per_ohm_m_s": {"300 K": [0.072, 0.7, 6.4, 56], "600 K": [0.065, 0.65, 6.2, 56], "900 K": [0.062, 0.62, 6.0, 56]}, "undoped_seebeck_coefficient_microvolt_per_K": {"900 K": -491}, "undoped_seebeck_coefficient_with_scattering_by_density_of_states_microvolt_per_K": {"900 K": -690}, "undoped_conductivity_over_relaxation_time_1e18_per_ohm_m_s": {"900 K": 0.0017}, "undoped_carriers_of_each_sign_per_cm3": {"900 K": 4800000000000000.0}, "fermi_level_below_the_valence_band_top_eV": {"300 K": [-0.06, 0.0, 0.11, 0.4], "600 K": [-0.19, -0.07, 0.09, 0.39], "900 K": [-0.34, -0.16, 0.04, 0.37]}, "conductivity_mass_in_electron_masses": {"300 K": [0.39, 0.4, 0.44, 0.5], "600 K": [0.43, 0.43, 0.45, 0.5], "900 K": [0.46, 0.46, 0.47, 0.5]}, "seebeck_mass_in_electron_masses": {"300 K": [0.61, 0.62, 0.73, 1.2], "600 K": [0.73, 0.74, 0.82, 1.2], "900 K": [0.85, 0.86, 0.92, 1.2]}, "highest_power_factor_over_relaxation_time_1e10_W_per_m_K2_s": {"300 K": 7.6, "600 K": 28, "900 K": 58}, "doping_at_that_power_factor_per_cm3": {"300 K": 1e+21, "600 K": 1e+21, "900 K": 1e+21}, "seebeck_coefficient_at_that_power_factor_microvolt_per_K": {"300 K": 37, "600 K": 71, "900 K": 102}, "with_a_coefficient_of_at_least_100_microvolt_per_K": {"highest_power_factor_over_relaxation_time_1e10_W_per_m_K2_s": {"300 K": 5.8, "600 K": 25}, "doping_at_that_power_factor_per_cm3": {"300 K": 9e+19, "600 K": 4e+20}, "seebeck_coefficient_at_that_power_factor_microvolt_per_K": {"300 K": 100, "600 K": 100}}, "gap_of_these_bands_eV": 1.26}, "ground_state": {"method": "r²SCAN", "program": "dft", "energy_above_hull_meV_per_atom": 0, "magnetic_order": "none"}, "notes_on_the_results": {"notes": ["The bands are r²SCAN's, corrected by a fit to HSE06's own levels at 58 k-points. Near the edges the fit misses a point that is left out of it by about 2 meV, on average.", "The bands have a gap of 1.26 eV, against a gap of 0.86 eV in r²SCAN with spin–orbit coupling.", "Within 0.3 eV of their top, the valence bands have maxima at Γ (one valley, shared by 2 bands).", "The undoped values hang on the gap, and the coefficient above all on the assumption that electrons and holes have the same relaxation time. At 900 K they hold only for a perfect crystal, since a real one's defects can outnumber so few carriers. At 300 and 600 K the gap is too wide for the sums to give them.", "The highest power factor is sought among the dopings of 10¹⁷ to 10²¹ per cm³ that give the coefficient the carriers' own sign, and leave the Fermi level within 0.5 eV of the gap. At 300, 600 and 900 K it is still rising at one of those limits. At 300 and 600 K its coefficient is under 100 μV/K in size, so the carriers' own conduction of heat would leave a poor thermoelectric.", "The remaining notes are on the crystal's structure and ground state.", "At its size, the gap in r²SCAN is typically 20 to 40% too narrow, by our tests, and can be under half the real one."]}, "run_times": {"this_property": ["r²SCAN+SOC single point with band energies, 8 runs (2 atoms, 7×7×7 k-mesh): from 3 s (bands at 2 k-points) to 12 s (bands at 42 k-points) on 4 vCPUs, summing to 60 s.", "Gaussian-process model of a hybrid's correction to the bands, 3 runs: 1 s each on 4 vCPUs (AMD EPYC), summing to 3 s.", "HSE06+SOC single point with band energies, 2 runs (2 atoms, 5×5×5 k-mesh, light settings): 2.1 min (bands at 28 k-points) and 2.2 min (bands at 20 k-points) on 16 vCPUs (AMD EPYC).", "BoltzTraP2, band interpolation and Boltzmann transport (2 atoms, 10 bands, 133 irreducible k-points): 20 s on 4 vCPUs (AMD EPYC).", "BoltzTraP2, band interpolation and search for valleys (2 atoms, 10 bands, 133 irreducible k-points): 30 s on 4 vCPUs (AMD EPYC).", "Together these used 76 vCPU-minutes."]}}